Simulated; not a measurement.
{"property": "core-level binding energies and their shifts (XPS)", "surface": "hydroxylated α-Al₂O₃(0001), with 15.3 bridging OH per nm²", "species": "What this step leaves on the surface.", "step": "First ligand exchange, on hydroxylated α-Al₂O₃(0001), with 15.3 bridging OH per nm²: AlH₃(NEtMe₂) binds at O–H and loses H as H₂", "equation": "O–H* + AlH₃(NEtMe₂) → O–AlH₂(NEtMe₂)* + H₂", "notation": "A star marks what is bound to the surface. NEtMe₂ is ethyldimethylamine.", "molecules": ["AlH₃(NEtMe₂), (ethyldimethylamine)trihydridoaluminium (DMEAA)", "H₂, hydrogen"], "structure_from": "r²SCAN+rVV10 in our DFT code relaxed it, after a search with a learned potential. In that functional the step's energy is -1.85 eV, where a negative one is downhill. That doesn't show that the step occurs, and the product may have lower forms.", "series": ["Core levels after a step on several surfaces: AlH₃(NEtMe₂) binds at X–H and loses H as H₂, changing the surface", "Core levels after a step on hydroxylated α-Al₂O₃(0001), with 15.3 bridging OH per nm²: a precursor of Al binds at O–H and loses H as H₂, changing the rest of the precursor", "Core levels after a step on hydroxylated α-Al₂O₃(0001), with 15.3 bridging OH per nm²: AlH₃(NEtMe₂) loses one H after another, the first as it arrives from the gas, changing the number of ligands already lost"], "slab": "The slab was cut from the bulk crystal, with 4 Al–O₃–Al layers, of which the lowest is held. Each outer Al was replaced by three H. Its back is bare and relaxed. Here its cell has 50 Al, 84 O, 33 H, 4 C and N in all, on 1.37 nm², which makes 0.73 of the added species per nm².", "definition": "A binding energy is the energy that takes one electron out of that atom's core shell, with the other electrons relaxed and the nuclei held, as in the main line of an X-ray photoelectron spectrum (XPS). It counts from the clean face's vacuum level, with the substrate's own lines held where they are on the clean face, as spectra are aligned in practice. A measured spectrum counts from the sample's Fermi level, and so lies several eV lower, so it's the distances between the lines here, the substrate's included, that compare with one. A shift is this line less the other, so that a positive one is a higher binding energy. Its initial-state part is the change in the depth of the shell's Kohn–Sham level without a hole, and its final-state part is the rest, which is negative where the hole is better screened. Satellites, multiplets and vibrations are left out.", "method": "Plane-wave PAW DFT in VASP 6.6.1, in r²SCAN, HSE06 and PBEsol, all on that one structure, with a cutoff of 450 eV, real-space projectors, Gaussian smearing of 0.05 eV, the Γ point, and the Coulomb kernel cut off across the vacuum. The PAW files are Al_GW, O, H, C and N_GW. Each energy is the difference of two self-consistent total energies, with and without the hole (ΔSCF). The hole is spherical and has no spin, and the rest of the core is frozen. The runs have no spin. The electron leaves the slab. Our own classical correction turns the thin slab, with a hole in every cell, into a thick solid with one hole. It treats the hole as a charge in a layered dielectric (after Komsa and Pasquarello, Phys. Rev. Lett. 110, 095505, 2013), whose permittivity is the slab's own answer to a field in r²SCAN. With a hole the bands' fillings are held, with few or no empty bands, so VASP's warnings of too few bands and of their order are expected. The energy is minimised until a step gains under 3 meV, or for at most 16 steps (twice, if those still gain over 30), in PBEsol from the ground state's orbitals, and then in each other functional from the last one's. That aims at the state which grows out of the ground state, though where the hole pulls an empty level down, electrons can drift into it. Charges are Bader's, from critic2, and count the hole's own. They're only a rough guide to a shift, since a hole makes its atom's basin swell, and the border between two atoms of one element moves easily. So a species' gain of Bader electrons overstates what the hole draws from the slab, most of all where its atom is bonded to the surface. A bond here is a distance within about 0.4 Å of the sum of two covalent radii. For H that is 0.3 Å, so a line's fragment may be named without an H that bridges to the surface.", "scale": "The calculation gives only differences, so each functional is made to match one measured line of each element, which no shift depends on: Al 2p3/2 at 72.7 eV from the Fermi level in aluminium (as given by Preobrajenski et al., 2021), with HSE06 made to match r²SCAN on AlCl3 gas instead; N 1s at 405.52 eV in NH3 gas (as given by Jana and Herbert, 2023); C 1s at 290.84 eV in CH4 gas (as given by Wang and Chong, 2025); O 1s at 539.9 eV in H2O gas (as given by Ozaki et al., 2016). ", "known_errors": "Our lab check was on OH, water and small molecules on oxides, half of them on TiO₂. r²SCAN missed 14 measured shifts between two lines of one element in one sample by 0.30 eV on average, or 11% of their mean size (HSE06 by 0.31 eV and PBEsol by 0.29 eV), and by 1.1 at most, and had the right sign in 14 of the 14 of 0.2 eV or more. It missed 4 distances between lines of unlike elements by 0.34 eV on average, or 0.16% (HSE06 by 0.26 eV and PBEsol by 0.53 eV), and by 0.5 at most. That met our own marks. It had no case like this one, with such a species on this sort of substrate, so these values' errors may be larger. The scale of Al is set in a metallic crystal, and carries over to other materials less well. On such scales r²SCAN's binding energies of gases were off from measurements by -0.1 to +0.1 eV for Sn, -1.2 to -0.3 eV for Ti, -1.1 to -0.3 eV for Cr, +0.3 to +0.4 eV for Fe and +0.2 to +0.9 eV for Co (at most 0.3%), and no other element was tested. A distance between such a line and another element's has that error too, and shifts between like compounds should be surer. On the molecules by which we chose the PAW files, r²SCAN's shifts differed on average from those of all-electron PySCF, whose whole core relaxes, by 0.15 eV for Al (6%; 6 molecules; 0.09 eV in the final-state part alone), 0.04 eV for N (1%; 8 molecules; 0.02 eV in the final-state part alone), 0.05 eV for C (1%; 10 molecules; 0.03 eV in the final-state part alone) and 0.03 eV for O (2%; 8 molecules; 0.05 eV in the final-state part alone). In tests on a few insulators and semiconductors, a line moved by 0.03 eV on average and 0.16 at most with the holes twice as far apart, at the same coverage (21 holes, in PBEsol); by 0.03 eV on average and 0.10 at most with a thicker slab (9 holes, in PBEsol); by 0.01 eV on average and 0.08 at most with a finer k-mesh (15 holes, in PBEsol); by 0.03 eV on average and 0.13 at most with a cutoff of 600 eV and exact projectors (9 holes, in r²SCAN). Between our thin slabs of one compound, the distance of the substrate's own lines from each other varies by up to about 0.4 eV (0.7 in SrTiO₃). No shift of a surface species from a free molecule was checked against measurements, and such a one also has the error of the face's vacuum level. The lines are for this coverage, and include the field of the species in the other cells. In three PBEsol tests outside metals, a quarter of the coverage moved a line by 0.14 to 0.37 eV, or 14 to 27% of the species' change to the vacuum level. A line also depends on its structure: bonds 0.02 Å shorter moved one molecule's Hf 4f by 0.22 eV.", "substrate": {"about": "Its own lines are of a hole on one atom near the clean slab's middle, which is only 4 Å under its outermost atoms, moved by their initial-state shifts to the mean of that element's atoms there.", "binding_energy_eV": {"Al 2p3/2": {"r²SCAN": 77.52, "HSE06": 77.42, "PBEsol": 77.28}, "O 1s": {"r²SCAN": 534.24, "HSE06": 534.16, "PBEsol": 534.34}}, "standard_deviation_of_those_atoms'_levels_in_r²SCAN_eV": {"Al": 0.13, "O": 0.04}, "electronic_permittivity_in_the_slab's_middle_in_r²SCAN": 3.1, "change_of_the_vacuum_level_from_the_clean_face's_in_r²SCAN_eV": -0.01}, "lines": [{"line": "Al 2p3/2", "atom": "Al1", "which_is": "Al in C4H13AlN, bonded to 2 H and N, and to 2 O of the surface", "atoms_like_it_with_itself": 1, "bond_lengths_ang": {"H": [1.62, 1.63], "N": [2.18], "surface O": [1.79, 2.02]}, "height_over_the_clean_face's_outermost_heavy_atom_ang": 1.5, "binding_energy_eV": {"r²SCAN": 77.34, "HSE06": 77.28, "PBEsol": 77.2}, "shifts": [{"from": "the substrate's own line", "eV": {"r²SCAN": -0.18, "HSE06": -0.14, "PBEsol": -0.09}, "initial-state_part_in_r²SCAN_eV": -0.16, "final-state_part_in_r²SCAN_eV": -0.02}, {"from": "free AlH3(NEtMe2)'s Al bonded to 3 H and N", "eV": {"r²SCAN": -1.07, "HSE06": -1.08, "PBEsol": -1.16}, "initial-state_part_in_r²SCAN_eV": -0.08, "final-state_part_in_r²SCAN_eV": -0.99}], "in_r²SCAN": {"bader_charge_without_and_with_the_hole_e": [2.36, 2.52], "species'_gain_of_bader_electrons_with_the_hole": 0.28, "correction_for_the_hole's_images_already_included_eV": 2.45}}, {"line": "N 1s", "atom": "N2", "which_is": "N in C4H13AlN, bonded to 3 C and Al", "atoms_like_it_with_itself": 1, "bond_lengths_ang": {"C": [1.47, 1.47, 1.49], "Al": [2.18]}, "height_over_the_clean_face's_outermost_heavy_atom_ang": 3.1, "binding_energy_eV": {"r²SCAN": 404.44, "HSE06": 404.5, "PBEsol": 404.56}, "shifts": [{"from": "free AlH3(NEtMe2)'s N bonded to 3 C and Al", "eV": {"r²SCAN": -1.88, "HSE06": -1.9, "PBEsol": -1.9}, "initial-state_part_in_r²SCAN_eV": -1.07, "final-state_part_in_r²SCAN_eV": -0.81}], "in_r²SCAN": {"bader_charge_without_and_with_the_hole_e": [-1.21, -1.18], "species'_gain_of_bader_electrons_with_the_hole": 0.1, "correction_for_the_hole's_images_already_included_eV": 2.65}}, {"line": "C 1s", "atom": "C3", "which_is": "C in C4H13AlN, bonded to 2 H, N and C", "atoms_like_it_with_itself": 1, "bond_lengths_ang": {"H": [1.09, 1.1], "N": [1.49], "C": [1.52]}, "height_over_the_clean_face's_outermost_heavy_atom_ang": 3.0, "binding_energy_eV": {"r²SCAN": 290.23, "HSE06": 290.27, "PBEsol": 290.22}, "shifts": [{"from": "free AlH3(NEtMe2)'s C bonded to 2 H, N and C", "eV": {"r²SCAN": -1.84, "HSE06": -1.84, "PBEsol": -1.86}, "initial-state_part_in_r²SCAN_eV": -0.96, "final-state_part_in_r²SCAN_eV": -0.88}], "in_r²SCAN": {"bader_charge_without_and_with_the_hole_e": [0.28, -0.78], "species'_gain_of_bader_electrons_with_the_hole": 0.09, "correction_for_the_hole's_images_already_included_eV": 2.62}}, {"line": "C 1s", "atom": "C4", "which_is": "C in C4H13AlN, bonded to 3 H and N", "atoms_like_it_with_itself": 2, "bond_lengths_ang": {"H": [1.09, 1.09, 1.1], "N": [1.47]}, "height_over_the_clean_face's_outermost_heavy_atom_ang": 3.0, "binding_energy_eV": {"r²SCAN": 290.18, "HSE06": 290.2, "PBEsol": 290.13}, "shifts": [{"from": "free AlH3(NEtMe2)'s C bonded to 3 H and N", "eV": {"r²SCAN": -1.81, "HSE06": -1.81, "PBEsol": -1.84}, "initial-state_part_in_r²SCAN_eV": -0.94, "final-state_part_in_r²SCAN_eV": -0.87}], "in_r²SCAN": {"bader_charge_without_and_with_the_hole_e": [0.3, -0.8], "species'_gain_of_bader_electrons_with_the_hole": 0.08, "range_of_the_like_atoms'_initial-state_shifts_from_this_one_eV": [0.0, 0.11], "correction_for_the_hole's_images_already_included_eV": 2.62}}, {"line": "C 1s", "atom": "C5", "which_is": "C in C4H13AlN, bonded to 3 H and C", "atoms_like_it_with_itself": 1, "bond_lengths_ang": {"H": [1.09, 1.09, 1.09], "C": [1.52]}, "height_over_the_clean_face's_outermost_heavy_atom_ang": 3.1, "binding_energy_eV": {"r²SCAN": 289.48, "HSE06": 289.48, "PBEsol": 289.44}, "shifts": [{"from": "free AlH3(NEtMe2)'s C bonded to 3 H and C", "eV": {"r²SCAN": -1.5, "HSE06": -1.5, "PBEsol": -1.53}, "initial-state_part_in_r²SCAN_eV": -0.66, "final-state_part_in_r²SCAN_eV": -0.84}], "in_r²SCAN": {"bader_charge_without_and_with_the_hole_e": [0.05, -1.11], "species'_gain_of_bader_electrons_with_the_hole": 0.07, "correction_for_the_hole's_images_already_included_eV": 2.63}}, {"line": "O 1s", "atom": "O6", "which_is": "surface O bonded to H and 2 Al, and to Al of the species", "atoms_like_it_with_itself": 1, "bond_lengths_ang": {"H": [0.98], "Al": [1.86, 2.05], "species Al": [2.02]}, "hydrogen_bonds": ["donated to O, 1.90 Å from the H", "donated to O, 2.26 Å from the H"], "height_over_the_clean_face's_outermost_heavy_atom_ang": 0.1, "binding_energy_eV": {"r²SCAN": 536.0, "HSE06": 535.91, "PBEsol": 535.97}, "shifts": [{"from": "the substrate's own line", "eV": {"r²SCAN": 1.76, "HSE06": 1.76, "PBEsol": 1.63}, "initial-state_part_in_r²SCAN_eV": 1.22, "final-state_part_in_r²SCAN_eV": 0.54}], "in_r²SCAN": {"bader_charge_without_and_with_the_hole_e": [-1.55, -0.98], "correction_for_the_hole's_images_already_included_eV": 2.27}}, {"line": "O 1s", "atom": "O7", "which_is": "surface O bonded to 2 Al, and to Al of the species", "atoms_like_it_with_itself": 1, "bond_lengths_ang": {"Al": [1.8, 1.93], "species Al": [1.79]}, "hydrogen_bonds": ["accepted from O, 2.25 Å from the H"], "height_over_the_clean_face's_outermost_heavy_atom_ang": 0.1, "binding_energy_eV": {"r²SCAN": 534.01, "HSE06": 533.92, "PBEsol": 534.11}, "shifts": [{"from": "the substrate's own line", "eV": {"r²SCAN": -0.23, "HSE06": -0.23, "PBEsol": -0.24}, "initial-state_part_in_r²SCAN_eV": -0.44, "final-state_part_in_r²SCAN_eV": 0.21}], "in_r²SCAN": {"bader_charge_without_and_with_the_hole_e": [-1.64, -0.93], "correction_for_the_hole's_images_already_included_eV": 2.29}}], "agreement_of_the_functionals": {"shifts_whose_sign_they_agree_on": 7, "shifts_whose_sign_they_disagree_on": 0, "other_shifts_within_0.1_eV_of_zero_in_one_or_more": 1, "their_mean_span": "0.05 eV, or 4% of the shifts' mean size"}, "clean_face's_top_atoms'_binding_energies_in_r²SCAN_eV": ["O bonded to H and 2 Al, 0.0 Å deep: 535.89", "Al bonded to 6 O, 0.9 Å deep: 77.47", "Al bonded to 6 O, 1.2 Å deep: 77.80", "O bonded to 4 Al, 2.2 Å deep: 534.48"], "structure": {"about": "In Å, with z along the outward normal. The atoms with lines are numbered, and the rest of the species and the slab's nearest atoms follow.", "cell_ang": [[12.576, 0.0, 0.0], [-6.288, 10.891, 0.0], [0.0, 0.0, 22.0]], "atoms": ["Al1 0.00 0.00 0.00", "N2 -0.92 1.23 1.54", "C3 -0.67 2.69 1.43", "C4 -2.37 1.03 1.45", "C5 0.77 3.13 1.61", "O6 0.83 -1.11 -1.47", "O7 -0.74 0.81 -1.41", "H -0.81 -1.25 0.67", "H 1.46 0.31 0.63", "C -0.45 0.72 2.83", "H 1.43 2.62 0.91", "H 1.14 2.97 2.62", "H 0.83 4.20 1.40", "H -1.31 3.20 2.16", "H -0.98 2.97 0.42", "H -2.73 1.42 0.50", "H -2.60 -0.04 1.49", "H -2.88 1.54 2.28", "H -0.74 -0.33 2.92", "H -0.89 1.28 3.66", "H 0.64 0.78 2.88", "H 1.68 -0.63 -1.58", "H -1.60 -1.52 -0.68", "Al 0.23 1.99 -2.37", "H 2.09 1.30 -0.75", "Al 1.14 -2.67 -2.44", "Al -0.65 -0.55 -2.77", "H -2.64 3.55 -0.69", "H -2.98 1.05 -1.53", "O -0.15 3.56 -1.54", "O -3.74 0.44 -1.53", "H 3.00 3.71 -0.71", "O -1.79 -1.58 -1.63", "H -1.32 5.28 -0.72", "O 0.54 0.56 -3.69", "O -2.71 3.13 -1.55", "O 1.83 1.62 -1.62", "O -0.21 -2.16 -3.67", "H -4.97 2.17 -0.71", "O 2.27 -1.68 -3.67", "O 2.69 -3.11 -1.59", "O 0.02 -3.76 -1.54", "O 3.58 -0.63 -1.56", "H 0.64 4.14 -1.53", "O -1.13 2.47 -3.66"]}, "run_times": ["the ground state of a slab in VASP, in PBEsol and then r²SCAN and then HSE06, with its answer to a field (172 atoms): 1,574 s on 16 vCPUs (AMD EPYC).", "a core hole of a slab in VASP, in PBEsol and then r²SCAN and then HSE06, 7 runs (172 atoms): 898 to 1,254 s each on 16 vCPUs (AMD EPYC, Intel Xeon)."]}